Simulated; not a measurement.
{"formula": "Y2MoO6", "space_group": "P4_2/mnm", "property": "refractive index and optical absorption", "method": {"name": "r²SCAN by independent particles, moved to HSE06's gap, without excitons, local fields, phonons or spin–orbit coupling", "program": "dft", "known_error": "In our tests on 54 crystals with direct gaps over 1.2 eV, it missed the refractive index measured below the gap by 3% on average, while Abbe numbers were about a quarter too high, and absorption near the edge was often only half the measured."}, "notes": ["The onsets share the error of HSE06's gap. In our tests on 25 oxides of early transition metals to which it gave 2 to 4 eV, HSE06 missed the measured gap, mostly an edge of absorption, by 0.4 eV on average, and was usually too wide.", "The remaining notes are on the crystal's structure and ground state.", "The gap in r²SCAN is typically 20 to 30% too narrow, by our tests."], "caution": "The crystal's structure or ground state is in some doubt; see the notes after the results.", "structure": {"cell": {"a": 4.953, "c": 9.892}, "sites": [["Y", "4e", 0, 0, 0.3319], ["Mo", "2a", 0, 0, 0], ["O", "4f", 0.2741, 0.2741, 0], ["O", "8j", 0.3159, 0.3159, 0.3553]], "relaxed_in": "r²SCAN", "starting_structure": "a calculated one from the Alexandria database"}, "values": {"refractive_index_at_long_wavelengths": 2.21, "electronic_permittivity": 4.9, "refractive_index_at_589_nm": 2.32, "refractive_index_at_589_nm_by_polarisation": {"across c": 2.3, "along c": 2.35}, "birefringence_at_long_wavelengths": 0.05, "birefringence_at_589_nm": 0.042, "abbe_number": 15, "onset_of_direct_absorption_at_1_per_μm_eV": 3.66, "onset_above_band_gap_eV": 0.39, "onset_of_direct_absorption_at_10_per_μm_eV": 3.81, "direct_absorption_at_589_nm_per_μm": 0, "efficiency_of_an_ideal_solar_cell_0.5_μm_thick_by_direct_absorption_percent": 0.8}, "ground_state": {"method": "r²SCAN", "program": "dft", "energy_above_hull_meV_per_atom": 127, "magnetic_order": "none"}, "notes_on_the_results": {"notes": ["Every transition is moved up by 0.95 eV, which makes the least direct gap 3.27 eV, as in HSE06. That is also its band gap.", "The transition across r²SCAN's least direct gap, at Γ, is forbidden or nearly so: its Kane energy 2|p|²/m is under 0.01 eV. The first transition at that point whose mean Kane energy is 1 eV or more lies 1.01 eV higher.", "Direct absorption that is under 1 per μm, but can still matter in a thick piece, begins at the least direct gap of 3.27 eV.", "The polarisations' onsets lie close together: their spread, from where one reaches 1 per μm to where all do, is 0.01 eV.", "Up to 10 eV, the mean ε₂, smoothed by 0.1 eV, has peaks of 11 at 4.9 eV and 5.3 at 8.9 eV.", "The remaining notes are on the crystal's structure and ground state.", "The crystal lies 127 meV per atom above another structure of this formula, a measured one (COD 1533443) in space group C2/c."]}, "run_times": {"this_property": ["HSE06 single point with band energies (18 atoms, 75 k-points, bands at 5 k-points): 17 s on 16 vCPUs (AMD EPYC).", "r²SCAN single point with independent-particle optics (18 atoms, 64 k-points, 155 bands, k·p interpolation between the k-points): 53 s on 4 vCPUs (AMD EPYC).", "r²SCAN single point with independent-particle optics (18 atoms, 64 k-points, 1 k-point for the optics, 56 empty bands): 14 s on 4 vCPUs (AMD EPYC).", "Together these used 9.0 vCPU-minutes."]}}